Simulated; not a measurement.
{"formula": "Hf4CrZn3", "space_group": "P4/mmm", "property": "magnetocrystalline anisotropy and orbital moments", "method": {"name": "r²SCAN with spin–orbit coupling, in the projected form, by second variation, summed by tetrahedra", "program": "dft", "known_error": "On 20 ferromagnetic metals in our tests, given their measured structures and orders, it had the measured easy direction for 16 and the anisotropy constant within a factor of two for 10, but another order can reverse its sign. r²SCAN has no unique form for spins that can tilt. On 60 random magnets with small cells, in the DFT code but with smearing, older PAW data and coarser k-meshes, the spin–orbit part in its multicollinear form, which we trust less, differed from the projected form's by a median of 21%, and had the other sign for 6. In the projected form, second variation came within 10% of self-consistent runs for 56 of the 58 of those that had both."}, "notes": ["With so heavy an element, second variation can be a third off a self-consistent result.", "The anisotropy is for 0 K, and includes the dipolar energy. We haven't tested the orbital moments against measurements.", "An element's sites are numbered as they come in the structure.", "The remaining notes are on the crystal's structure and ground state.", "r²SCAN puts the magnetic metals Cr, Fe and Co too low in energy beside many of their compounds, so one that has been made can seem unstable, most of all where that element is among its competing phases.", "r²SCAN can give a metal moments that are too large, or that the real one lacks, and can choose the wrong order."], "caution": "The crystal's structure or ground state is in some doubt; see the notes after the results.", "structure": {"cell": {"a": 3.253, "c": 13.279}, "sites": [["Hf", "2g", 0, 0, 0.1215], ["Hf", "2g", 0, 0, 0.3743], ["Cr", "1c", 0.5, 0.5, 0], ["Zn", "1d", 0.5, 0.5, 0.5], ["Zn", "2h", 0.5, 0.5, 0.2493]], "relaxed_in": "r²SCAN", "starting_structure": "a calculated one from the Alexandria database"}, "values": {"anisotropy_constant_MJ_per_m3": -1.68, "anisotropy_energy_meV_per_magnetic_atom": -1.5, "easy_plane_at_right_angles_to": "c", "direction_is_clear_of_the_k_point_error": true, "spin_magnetisation_T": 0.12, "orbital_moments_μB": {"spins along c": {"Hf1": -0.036, "Hf2": -0.008, "Cr": -0.065}, "spins along a": {"Hf1": -0.031, "Hf2": -0.004, "Cr": -0.068}}}, "ground_state": {"method": "r²SCAN", "program": "dft", "energy_above_hull_meV_per_atom": 47, "magnetic_order": "ferromagnetic", "kind_of_order_is_decided_in_this_method": false}, "notes_on_the_results": {"notes": ["Spin–orbit coupling is added to the collinear state by second variation. In r²SCAN the spin moments within atomic spheres are Hf1 −0.20, Hf2 0.03, Cr 1.92 μB.", "The spins lie in the plane at right angles to c. Along c they cost 1.47 meV per magnetic atom more, so K = −1.68 MJ/m³, to within about 0.04 from the k-points and how they are summed.", "In meV per magnetic atom, the energy along a less that along c is made of −1.38 from spin–orbit coupling in second variation with smearing, −0.07 from removing the smearing and −0.02 from the dipolar fields between the atoms (without a sample's shape). Half the change in each element's spin–orbit energy is Hf −1.25, Cr +0.04, Zn +0.02. That splits what two elements cause together equally between them, and would add up to the first part if second order were exact.", "Orbital moments are means over a site's atoms, projected on orthogonalised (Löwdin) atomic orbitals, in second variation, and positive where parallel to the atom's spin.", "The anisotropy field 2|K|/M would be 36.6 T, but no field, magnetic hardness or energy product is given as a value where μ₀M is under 0.2 T.", "The dipolar part is summed over the spin density of the run without spin–orbit coupling. It leaves out each atom's field on itself, taking an atom to be all the points that lie nearest to it.", "In its projected form, r²SCAN sees the spin density only along the direction that is being tested, so a tilt of the spins away from that direction has no exchange field.", "The finest k-mesh has 7,776 points. The directions' energies are summed on it by tetrahedra, which have no smearing but converge more slowly with the k-mesh. The density, the spin and orbital moments and the elements' shares have a Gaussian smearing of 0.1 eV. The PAW data and the cutoff, of 528 eV, are the defaults of the DFT code.", "The remaining notes are on the crystal's structure and ground state.", "The magnetic order is undecided, since the lowest states are too close to rank with confidence."]}, "run_times": {"this_property": ["r²SCAN single point (8 atoms, 288 k-points, spin-polarised): 18 s on 4 vCPUs (Intel Xeon).", "NumPy and SciPy, dipolar sum over the spin density: 3 s on 4 vCPUs (Intel Xeon).", "r²SCAN single point with force-theorem magnetic anisotropy, continued from the converged state, 2 runs (8 atoms, 288 k-points, spin-polarised): 2.2 min (2,304-point k-mesh for the non-self-consistent bands) and 4.5 min (7,776-point k-mesh for the non-self-consistent bands) on 4 vCPUs (Intel Xeon).", "Together these used 28 vCPU-minutes."]}}